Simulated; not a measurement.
{"formula": "Sr2NF", "space_group": "Fd-3m", "property": "point defect", "of": {"defect": "Li on Sr's site"}, "method": {"name": "HSE06 supercell at one k-point, with the atoms held where r²SCAN left them after a search in PBEsol, and corrected for its size", "program": "VASP 6.6.1, with our DFT code for the band gap and the permittivities, and pydefect 0.10.1 for the correction", "known_error": "Only two deep acceptors' levels were checked, which were 0.06 and 0.13 eV deeper than measured; it binds localised holes less deeply than our study in r²SCAN, by up to 2 eV in the widest gaps."}, "notes": ["Charges from +1 to −1 were calculated, in a supercell of 64 atoms whose images lie 10.6 Å apart. There, at one mean-value k-point, away from Γ, VASP relaxed six defect structures with PBEsol, and then, with r²SCAN, the best at each charge that the defect held. A relaxation stops, often at its first step in the second functional, once it is predicted to gain under 4 meV more in the first or 8 meV in the second, and that gain is counted. One that runs out of steps may have up to 50 meV left. The size correction (after Kumagai and Oba) uses a static permittivity of 21.", "The remaining notes are on the crystal's structure and ground state.", "The gap in r²SCAN is typically 20 to 30% too narrow, by our tests."], "caution": "Some of these results are doubtful; see the notes after them.", "values": {"host_band_gap_eV": 2.45, "stable_charges": [0, -1], "further_charges_may_be_stable": true, "transition_levels": [{"charges": "0/-1", "above_valence_band_eV": 0.6, "below_conduction_band_eV": 1.85}]}, "structure": {"origin_choice": 2, "cell": {"a": 10.644}, "sites": [["Sr", "32e", 0.2411, 0.2411, 0.2411], ["N", "16c", 0, 0, 0], ["F", "16d", 0.5, 0.5, 0.5]], "relaxed_in": "r²SCAN", "starting_structure": "a calculated one from the Open Quantum Materials Database"}, "ground_state": {"method": "r²SCAN", "program": "our DFT code", "energy_above_hull_meV_per_atom": 0, "magnetic_order": "none"}, "notes_on_the_results": {"notes": ["VASP then ran HSE06 on three of the defect's structures and on the perfect cell, with the atoms held. Those are the states that were stable in r²SCAN or might become so, and the hybrid hasn't tested any other charge. The valence-band top is the perfect cell's highest level, moved by r²SCAN's step from its k-point to the true top, and the gap of 2.4 eV is HSE06's by our DFT code.", "As the Fermi level rises through the gap, the defect's charge goes from 0 to −1. (0/−1) lies 0.60 eV above the valence-band top and 1.85 eV below the conduction-band bottom. No positive state was found to be stable in the gap (but no starting structure put a second hole into the first one's distortion).", "Counting from the valence-band top, the study from r²SCAN's energies, in the same gap, has (0/−1) at 0.76 eV. That study's energy at a charge of 0 isn't plain r²SCAN's, whose self-interaction tends to spread a carrier. The trapped hole's energy is taken from its orbital, as calculated in the same structure without that carrier.", "At a charge of −1, it has 3 N at 2.26 Å, where Sr had 3 N at 2.57 Å and 3 F at 2.76 Å (of which 3 F are now 3.46 Å away), and lies 0.7 Å off the site. At a charge of 0, with one unpaired electron and 83% of the atoms' spin on two N, it has 3 N at 2.11 to 2.40 Å, where Sr had 3 N at 2.57 Å and 3 F at 2.76 Å (of which 3 F are now 3.37 to 3.57 Å away), and lies 0.7 Å off the site.", "With self-interaction taken out, the study in r²SCAN traps a hole 0.76 eV from the valence-band top, at a charge of 0. Methods can differ by half an eV or more on such a carrier, even on one structure.", "Places off the site weren't searched at a charge of −1, and so small an ion may lie lower at one. Only the nearest neighbours are listed, so longer bonds may be left out.", "HSE06 often makes so wide a gap too narrow, by a few tenths of an eV or, in the widest, by over 2 eV, so levels may lie further from one edge or both than is given, and one just inside the true gap may be missed.", "Another form of this crystal is 2 meV per atom lower, so this one may be unstable to a distortion that this supercell can't hold."]}, "run_times": {"this_property": ["Our DFT code, r²SCAN single point (16 atoms, 3×3×3 k-mesh): 6 s on 4 vCPUs (AMD EPYC).", "Our DFT code, HSE06 single point with band energies (16 atoms, 3×3×3 k-mesh, bands at 2 k-points): 37 s on 16 vCPUs (AMD EPYC).", "Our DFT code, r²SCAN single point with band energies (16 atoms, 4×4×4 k-mesh, bands at 4 k-points): 9 s on 4 vCPUs (AMD EPYC).", "Our DFT code, r²SCAN DFPT Γ-point phonons, permittivity and Born charges with their ground state (16 atoms, 4×4×4 k-mesh, further k-points of its own for the field's response): 23 s on 16 vCPUs (AMD EPYC).", "pydefect, finite-size charge corrections, 11 runs: 2 to 6 s each on 4 vCPUs, summing to 33 s.", "Its runs, timed or not, include those on the perfect crystal, and the semilocal search for the defect's structures."]}}